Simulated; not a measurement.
{"formula": "K2Mn3(SO4)3(OH)2·2H2O", "space_group": "Cmc2_1", "property": "electronic permittivity and Born charges", "method": {"name": "HSE06 perturbation theory, with the ions held, on the structure from r²SCAN+U (U = 1.7 eV on Mn), in its magnetic order", "program": "dft", "known_error": "In our tests of HSE06 on 15 magnetic insulators, beside four in which it gave no value or didn't finish, the electronic permittivity was typically 6% from the measured one, and no crystal's mean error was much over 10%, except in two compounds of Eu, whose values were 20 and 51% too high, but no tested crystal was molecular or hydrogen-bonded."}, "notes": ["The indices and the reflectance, at normal incidence, hold well below the gap and above the vibrations, and the polarisability is by Clausius and Mossotti's relation. A single permittivity is a mean over directions, and the single index and the reflectance follow from the mean electronic permittivity. The principal indices are listed lowest first, and the birefringence is their spread.", "Tensors have x along a and y in the plane of a and b, and a Born tensor is that of the atom at its site's listed position, with a row for each direction of the field. An element's sites are numbered in the structure's order.", "The structure's stability wasn't tested in HSE06.", "The remaining notes are on the crystal's structure and ground state.", "In our tests on oxides of divalent Mn or Ni, the gap in r²SCAN with a U was mostly too narrow, by up to 1.8 eV.", "r²SCAN+U can choose the wrong magnetic order, or give one to a crystal that really has none."], "caution": "The crystal's structure or ground state is in some doubt; see the notes after the results.", "structure": {"cell": {"a": 18.069, "b": 7.731, "c": 9.936}, "sites": [["K", "8b", 0.1924, 0.0452, 0], ["Mn", "4a", 0, 0.1949, 0.2662], ["Mn", "8b", 0.0888, 0.4643, 0.5504], ["H", "4a", 0, 0.1956, 0.5185], ["H", "4a", 0, 0.4748, 0.7653], ["H", "8b", 0.091, 0.1708, 0.7104], ["H", "8b", 0.17, 0.2538, 0.7166], ["S", "4a", 0, 0.1839, 0.9391], ["S", "8b", 0.1786, 0.3002, 0.276], ["O", "4a", 0, 0.0651, 0.056], ["O", "4a", 0, 0.0835, 0.8109], ["O", "4a", 0, 0.3023, 0.4672], ["O", "4a", 0, 0.4528, 0.1861], ["O", "8b", 0.0672, 0.2928, 0.9404], ["O", "8b", 0.1217, 0.1609, 0.2683], ["O", "8b", 0.1281, 0.2289, 0.6558], ["O", "8b", 0.1605, 0.4224, 0.385], ["O", "8b", 0.1818, 0.3922, 0.1446], ["O", "8b", 0.2508, 0.2199, 0.3051]], "relaxed_in": "r²SCAN+U (U = 1.7 eV on Mn)", "starting_structure": "a calculated one from the Materials Project"}, "values": {"electronic_permittivity": 2.47, "refractive_index": 1.57, "principal_refractive_indices": [1.562, 1.574, 1.576], "birefringence": 0.013, "reflectance_below_the_gap": 0.049, "electronic_polarisability_Å3_per_formula_unit": 27.2, "electronic_permittivity_tensor": [[2.48, 0, 0], [0, 2.44, 0], [0, 0, 2.48]], "born_charges_e": [{"site": "K", "mean": 1.22, "tensor": [[1.24, -0.02, -0.06], [-0.04, 1.2, 0.08], [-0.05, 0.02, 1.24]]}, {"site": "Mn1", "mean": 2.38, "tensor": [[2.36, 0, 0], [0, 2.39, -0.02], [0, -0.13, 2.4]]}, {"site": "Mn2", "mean": 2.35, "tensor": [[2.3, -0.14, -0.01], [-0.03, 2.34, 0.1], [0.03, 0.16, 2.4]]}, {"site": "H1", "mean": 0.44, "tensor": [[0.32, 0, 0], [0, 0.68, -0.07], [0, -0.01, 0.31]]}, {"site": "H2", "mean": 0.36, "tensor": [[0.33, 0, 0], [0, 0.37, -0.04], [0, -0.04, 0.39]]}, {"site": "H3", "mean": 0.52, "tensor": [[0.59, 0.09, -0.19], [0.1, 0.49, -0.02], [-0.25, -0.08, 0.48]]}, {"site": "H4", "mean": 0.69, "tensor": [[1.24, 0.11, 0.49], [-0.07, 0.36, 0], [0.35, 0.1, 0.46]]}, {"site": "S1", "mean": 3.49, "tensor": [[3.17, 0, 0], [0, 3.61, 0.32], [0, 0.02, 3.7]]}, {"site": "S2", "mean": 3.54, "tensor": [[3.68, -0.11, 0.2], [-0.01, 3.33, 0], [-0.07, 0.17, 3.61]]}, {"site": "O1", "mean": -1.51, "tensor": [[-0.87, 0, 0], [0, -1.63, 0.35], [0, 0.39, -2.03]]}, {"site": "O2", "mean": -1.68, "tensor": [[-1.08, 0, 0], [0, -1.89, -0.8], [0, -0.68, -2.06]]}, {"site": "O3", "mean": -1.43, "tensor": [[-1.36, 0, 0], [0, -1.41, -0.28], [0, -0.4, -1.52]]}, {"site": "O4", "mean": -1.36, "tensor": [[-1.35, 0, 0], [0, -1.35, 0.25], [0, 0.39, -1.38]]}, {"site": "O5", "mean": -1.46, "tensor": [[-1.61, -0.56, -0.07], [-0.63, -1.69, -0.21], [-0.1, -0.16, -1.09]]}, {"site": "O6", "mean": -1.51, "tensor": [[-2.0, -0.54, -0.07], [-0.55, -1.52, -0.03], [-0.02, -0.04, -1.0]]}, {"site": "O7", "mean": -1.12, "tensor": [[-1.34, 0.04, -0.25], [0.12, -1.1, 0.13], [-0.12, 0.12, -0.91]]}, {"site": "O8", "mean": -1.53, "tensor": [[-1.27, 0.25, 0.41], [0.25, -1.35, -0.69], [0.43, -0.7, -1.98]]}, {"site": "O9", "mean": -1.53, "tensor": [[-1.22, 0.13, -0.12], [0.13, -1.34, 0.56], [-0.13, 0.63, -2.02]]}, {"site": "O10", "mean": -1.52, "tensor": [[-2.36, 0.45, -0.1], [0.42, -1.11, 0.06], [0.02, 0.03, -1.09]]}]}, "ground_state": {"method": "r²SCAN+U", "program": "dft", "energy_above_hull_meV_per_atom": 0, "magnetic_order": "ferrimagnetic", "kind_of_order_is_decided_in_this_method": false}, "notes_on_the_results": {"notes": ["The remaining notes are on the crystal's structure and ground state.", "The magnetic order is undecided, since the lowest states are too close to rank with confidence.", "The gap depends on the order: in r²SCAN+U and on the same k-points, another state, with opposed spins and no net moment, has a gap that is 0.05 eV wider."]}, "run_times": {"this_property": ["HSE06 single point (60 atoms, 6 k-points, spin-polarised): 96 s on 16 vCPUs (Intel Xeon).", "HSE06 DFPT permittivity and Born charges with their ground state (60 atoms, 6 k-points, further k-points of its own for the field's response, spin-polarised): 16 min on 32 vCPUs (Intel Xeon).", "Together these used 8.9 vCPU-hours."]}}